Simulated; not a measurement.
{"film": "amorphous In–Ga oxide (In:Ga = 1:2)", "defect": "an oxygen vacancy", "method": "Plane-wave PAW DFT in VASP 6.6.1, with the potentials In_d, Ga_d_GW, Zn, O and H, at 450 eV, in a periodic amorphous cell of about 72 metal atoms, made self-consistent at the one k-point (¼, ¼, ¼). Each run begins with a rough one in PBEsol, which in a charged cell gives a BRMIX warning, as it starts from neutral atoms. Every run is a single point at a structure that r²SCAN relaxed in our DFT code, in a cell that a learned potential had quenched. A defect's structure is a minimum from a search about one site. It needn't be the lowest there, nor its charge the stable one. The cell has one defect for about 100 O, and a uniform background cancels any charge. Its O are matched to the perfect film's by the least movement, which also names any vacant site, and a distance from the defect is from the nearest of that site and its H. The O K edge is the absorption of X-rays by one O's 1s electron, in the dipole approximation, as the mean of three polarisations. The cell is made self-consistent, without spin, with a whole 1s electron or half of one taken from that O and from the cell, in the meta-GGA r²SCAN or LAK. With that density held, the empty levels are found at four special k-points. A line's energy is its level, plus the cost in total energy of the whole hole in the same functional, plus one constant for each method, which puts crystalline ZnO's highest peak at 537.6 eV, the median of seven published spectra, which span 1.1 eV. Lines are Gaussians, 1 eV wide at half height, and there are no vibrations or excitations of a second electron. Everything is for 528 to 548 eV. The edge is where the cross-section first reaches 0.25 Mb, the mean energy is weighted by it, and a peak is a maximum that stands out by 3% of the highest. An initial-state shift is the depth of r²SCAN's 1s level with no hole, less the mean in the perfect cell. For that, the levels of the half of the atoms that lie furthest from the defect are aligned with the perfect cell's. The O is the hydroxyl's, or at a vacancy the one within 4 Å whose level the vacancy changes most, up or down. It's compared with the O at the same site of the perfect film. A film's spectrum would be the mean over all its O. The initial-state shifts aren't corrected for the charged defect's periodic images or background. In, Ga and Zn count as bonded to O within 2.65, 2.35 and 2.5 Å, and to H within 2.45, 2.2 and 2.25, and H to O within 1.3.", "film's_making": "The film is modelled by 8 cubic, periodic and stoichiometric cells of 180 atoms, with no surface and no hydrogen of their own. A learned potential cooled each from a melt, at 10 K/ps from 1,900 to 700 K, at no pressure. r²SCAN relaxed the cells to zero pressure, though a cube keeps a shear stress of about 1 GPa, and aged them: it put a vacancy (neutral, and +2) or a proton at each O, or a hydride beside each metal atom, relaxed, undid that and relaxed again, and kept any form that was over 0.04 eV lower with no O–O or metal–metal bond. A wider search can still find lower ones. A sputtered or ALD film isn't made so, and its structure may differ.", "known_errors": "At three sites in r²SCAN with a whole hole, a 3×3×3 mesh in place of the four k-points changed the cross-section by 1% on average, and moved the edge and peaks by at most 0.1 eV, though a faint peak can come or go. No larger cell was tried, and no second code has repeated a spectrum.", "lab_check": "Six measured peaks of crystalline β-Ga₂O₃, In₂O₃ and Mg(OH)₂ were compared with our nearest ones. On the scale that we had fixed beforehand, from the highest peaks of ZnO and MgO, r²SCAN's with a whole hole were 1.0 eV off on average, or 30% of the peaks' spacing, which misses our bar of 15%. That matched different peaks of MgO, so after seeing the spectra we set the scale here on ZnO alone. On it the miss is 0.5 eV (15%) with a whole hole in either functional, which is no fresh test. Half a hole does as well on the oxides, but gives no separate first peak in the hydroxide. The heights weren't checked, and we found no measured spectrum of a film like these or of a defect.", "series": "O K edges: oxygen vacancies in amorphous In–Ga oxide (In:Ga = 1:2)", "cell": {"name": "cell 7, site 105", "atoms_with_no_defect": "In24 Ga48 O108", "side_Å": 13.11, "film's_density_g/cm³": 5.82}, "charge": "+2", "metals_about_the_vacant_site_in_the_perfect_film": "InGa2", "atoms_within_4_Å_of_the_defect_or_described_below,_by_their_numbers_in_this_cell,_xyz_in_Å": "the vacant site: 0.00 0.00 0.00; O 105: 0.30 1.70 -0.30; In 8: -1.72 0.96 -0.57; O 97: -1.87 -0.70 0.69; Ga 67: -0.50 -1.75 1.22; Ga 49: 1.66 1.42 0.91; O 151: 1.14 -2.29 0.36; O 147: 2.71 0.46 -0.56; Ga 68: 2.63 -1.36 -0.24; O 144: 2.42 0.08 1.99; O 78: 0.14 -1.34 2.86; O 84: -0.09 -2.11 -2.42; O 126: 0.62 1.97 2.47; O 140: -2.23 1.92 1.36; O 74: -2.24 0.08 -2.43; Ga 43: -0.82 2.96 2.01; Ga 31: 2.70 1.78 -1.93; O 122: -2.06 2.93 -1.17; In 21: -3.10 0.08 2.27; O 86: -0.91 -3.57 1.16; In 4: -0.07 3.69 -1.14; Ga 46: -1.48 -1.46 -3.31; In 1: 1.13 0.40 3.79", "about_this_form": ["A wider search in r²SCAN has since found a lower form at this site and charge.", "The film doesn't go back once this defect is undone, so its changes include a lasting rearrangement."], "O": "atom 147", "is": "the most changed O within 4 Å", "neighbours_(and_how_many_O_each_metal_has)": "Ga at 1.85 Å (4 O), Ga at 1.89 Å (4 O), Ga at 2.05 Å (5 O)", "from_the_defect_Å": 2.8, "in_the_perfect_film": "Ga at 1.85 Å (5 O), Ga at 1.98 Å (5 O), In at 2.23 Å (6 O)", "moved_from_there_Å": 0.84, "initial-state_shift_in_r²SCAN_eV": 0.4, "of_which_the_change_from_the_perfect_film_eV": 1.23, "absorption_in_the_perfect_film": {"cross-section_in_Mb_at_every_0.5_eV_from_528_eV": {"r²SCAN, whole hole": "0.00 0.00 0.00 0.00 0.01 0.03 0.08 0.18 0.34 0.58 0.83 0.92 0.85 0.80 0.87 0.84 0.76 0.68 0.54 0.45 0.47 0.58 0.65 0.61 0.57 0.57 0.59 0.58 0.59 0.60 0.60 0.55 0.45 0.41 0.39 0.37 0.37 0.40 0.39 0.34 0.32", "r²SCAN, half a hole": "0.00 0.00 0.00 0.00 0.02 0.05 0.11 0.18 0.30 0.49 0.68 0.88 0.92 0.89 0.92 0.94 0.96 0.86 0.66 0.53 0.55 0.69 0.74 0.69 0.68 0.73 0.72 0.71 0.74 0.74 0.71 0.63 0.57 0.53 0.47 0.45 0.48 0.47 0.41 0.38 0.40", "LAK, whole hole": "0.00 0.00 0.00 0.00 0.01 0.03 0.09 0.19 0.35 0.58 0.81 0.89 0.83 0.81 0.87 0.82 0.73 0.64 0.53 0.44 0.45 0.54 0.61 0.58 0.54 0.55 0.58 0.58 0.59 0.60 0.58 0.53 0.44 0.39 0.37 0.36 0.37 0.40 0.37 0.33 0.32"}, "peaks_in_eV_(and_Mb)": {"r²SCAN, whole hole": "533.5 (0.92), 535.1 (0.87), 539.0 (0.65), 542.7 (0.61), 546.6 (0.40)", "r²SCAN, half a hole": "533.8 (0.92), 535.9 (0.97), 538.9 (0.74), 542.2 (0.74), 546.2 (0.49)", "LAK, whole hole": "533.5 (0.89), 535.0 (0.87), 539.0 (0.61), 542.5 (0.60), 546.5 (0.40)"}, "edge_eV": {"r²SCAN, whole hole": 531.74, "r²SCAN, half a hole": 531.81, "LAK, whole hole": 531.72}, "mean_energy_eV": {"r²SCAN, whole hole": 538.8, "r²SCAN, half a hole": 539.09, "LAK, whole hole": 538.78}}, "absorption_with_the_defect": {"cross-section_in_Mb_at_every_0.5_eV_from_528_eV": {"r²SCAN, whole hole": "0.00 0.00 0.00 0.00 0.00 0.00 0.01 0.05 0.16 0.42 0.75 1.02 1.06 1.07 1.00 0.86 0.79 0.77 0.71 0.58 0.47 0.42 0.47 0.58 0.60 0.52 0.54 0.55 0.51 0.48 0.46 0.47 0.49 0.46 0.41 0.40 0.44 0.46 0.46 0.45 0.42", "r²SCAN, half a hole": "0.00 0.00 0.00 0.00 0.00 0.00 0.02 0.07 0.18 0.32 0.52 0.70 0.90 1.10 1.17 1.14 1.07 0.99 0.90 0.75 0.59 0.52 0.60 0.70 0.63 0.59 0.65 0.68 0.67 0.62 0.58 0.58 0.57 0.52 0.48 0.50 0.53 0.52 0.52 0.51 0.47", "LAK, whole hole": "0.00 0.00 0.00 0.00 0.00 0.00 0.02 0.06 0.19 0.45 0.77 1.00 1.03 1.05 0.99 0.86 0.80 0.75 0.66 0.53 0.42 0.38 0.44 0.55 0.56 0.48 0.50 0.53 0.50 0.49 0.47 0.46 0.47 0.45 0.40 0.40 0.43 0.45 0.46 0.45 0.42"}, "peaks_in_eV_(and_Mb)": {"r²SCAN, whole hole": "534.5 (1.07), 539.8 (0.62), 541.3 (0.56), 546.5 (0.46)", "r²SCAN, half a hole": "535.0 (1.17), 539.5 (0.70), 541.6 (0.69), 546.0 (0.53)", "LAK, whole hole": "534.5 (1.05), 539.7 (0.58), 541.4 (0.53), 547.0 (0.46)"}, "edge_eV": {"r²SCAN, whole hole": 532.2, "r²SCAN, half a hole": 532.27, "LAK, whole hole": 532.14}, "mean_energy_eV": {"r²SCAN, whole hole": 538.93, "r²SCAN, half a hole": 539.26, "LAK, whole hole": 538.89}}, "change_from_the_perfect_film_eV": {"edge": {"r²SCAN, whole hole": 0.46, "r²SCAN, half a hole": 0.46, "LAK, whole hole": 0.43}, "mean energy": {"r²SCAN, whole hole": 0.13, "r²SCAN, half a hole": 0.17, "LAK, whole hole": 0.12}}, "run_times": ["r²SCAN ground state, with core levels and field gradients, in VASP, 2 runs (179 to 180 atoms): 566 to 582 s each on 16 vCPUs (AMD EPYC, Intel Xeon).", "r²SCAN single point with a core hole, and its absorption at that density, in VASP, 2 runs (179 to 180 atoms): 2,428 to 5,900 s each on 16 vCPUs (Intel Xeon).", "r²SCAN single point with half a core hole, and its absorption at that density, in VASP, 2 runs (179 to 180 atoms): 1,729 to 2,646 s each on 16 vCPUs (AMD EPYC, Intel Xeon).", "LAK single point with a core hole, and its absorption at that density, in VASP, 2 runs (179 to 180 atoms): 2,436 to 2,600 s each on 16 vCPUs (AMD EPYC).", "LAK ground state, with core levels and field gradients, in VASP, 2 runs (179 to 180 atoms): 877 to 935 s each on 16 vCPUs (AMD EPYC, Intel Xeon)."]}